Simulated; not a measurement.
{"formula": "TiS2", "space_group": "P-3m1", "property": "core-level shift in X-ray photoemission", "of": {"line": "S 2p", "reference": "2H-TaS₂, in space group 194"}, "method": {"name": "r²SCAN without spin–orbit coupling, with a core electron taken out of one atom in a supercell of 54 atoms, and the valence electrons relaxed (ΔSCF). Our own script subtracts the reference crystal's result", "program": "VASP 6.6.1, with our DFT code and pydefect 0.10.1 for a charged supercell's images", "known_error": "In our tests on 31 lines of mostly covalent crystals with a gap and no oxygen or halogen, it missed the measured shifts by 0.3 eV on average, usually too high, and by about 0.9 in diamond, AlN and ZnS, while in ionic oxides most shifts were about 1 eV too high."}, "notes": ["The hole leaves the supercell charged. The screening part includes a correction of +0.11 eV for its periodic images, with the electrons' permittivity of 7.9 to 20.2 that our DFT code gives in r²SCAN.", "Counted from the valence band's top, as the known error's measurements of such crystals are too, a shift tells as much of that top as of the atom's charge. Counted from the Fermi level, as most spectra are, the line would lie higher by up to that top's real distance from the conduction band. The top is r²SCAN's, whose error differs between kinds of state, so a small shift between two crystals with unlike tops may be the functional's.", "A positive shift is a higher binding energy than the reference's. The initial-state part is from the level's depth in the ground state, and the screening part is positive where the hole is screened less well than in the reference. Satellites, vibrations and surfaces are left out.", "The level's depth is from the crystal's own cell, and the screening part from two runs of the supercell with the same settings, with the hole and without. There the hole's atom is a species of its own, and the others may have softer PAW files.", "The reference was calculated at its measured structure."], "caution": "Some of these results are doubtful; see the notes after them.", "structure": {"cell": {"a": 3.411, "c": 5.74}, "sites": [["Ti", "1a", 0, 0, 0], ["S", "2d", "1/3", "2/3", 0.2448]], "relaxed_in": "r²SCAN+rVV10", "starting_structure": "a measured one from the Crystallography Open Database"}, "values": {"binding_energy_from_the_valence_band_top_eV": 160.73, "binding_energy_shift_eV": -0.08, "initial_state_part_eV": -0.15, "screening_part_eV": 0.07, "counted_from": "the valence band's top", "reference_counted_from": "the Fermi level"}, "ground_state": {"method": "r²SCAN+rVV10", "program": "our DFT code", "energy_above_hull_meV_per_atom": 0, "magnetic_order": "none"}, "notes_on_the_results": {"notes": ["In r²SCAN, whose gaps are usually too narrow, the hole pulls an empty level down to the valence band, and 0.1 electrons fall into it. That makes the energy less sure than usual. If a real hole does so too, its line has satellites, and this is the energy of its best screened part.", "The remaining notes are on the crystal's structure and ground state.", "In r²SCAN+rVV10, a gap as narrow as this crystal's is often half the real one, or less."]}, "run_times": {"this_property": ["Our DFT code, r²SCAN DFPT permittivity and Born charges with their ground state (3 atoms, 600 k-points, 2,048-point k-mesh for the density and further k-points of its own for the field's response): 2.5 min on 4 vCPUs (Intel Xeon).", "pydefect, image-charge correction: 1 s on 4 vCPUs (Intel Xeon).", "Its runs, timed or not, include those on its reference."]}}